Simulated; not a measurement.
{"formula": "CaAlSiN3", "space_group": "Cc", "property": "the band gap in the modified Becke–Johnson potential, a semilocal stand-in for a hybrid", "method": {"name": "the mBJ potential, starting from the crystal as relaxed in r²SCAN", "program": "VASP 6.6.1", "run_in": "mBJ", "in_general": "Tran and Blaha's potential (2009) is made for gaps. It is self-consistent on the ground state's structure and magnetic order, without spin–orbit coupling. In our tests against measured gaps, it erred by 0.2 eV without bias for 29 common s–p semiconductors, where r²SCAN was 0.55 too low. mBJ averaged 0.7 too low for wide-gap insulators, 0.4 for empty d shells and 1.3 for copper(I). Open d shells can be far off. VASP gives the potential and its levels, and our own scripts find the band edges.", "caveats": ["The authors of mBJ fitted its two parameters to the measured band gaps of 23 solids, and this crystal may have been among them.", "Al and Si are usually mixed on one site. Here they are ordered, in Cc."]}, "values": {"band_gap_in_mBJ_in_eV": 4.56, "excess_of_the_least_direct_gap_over_the_band_gap_in_mBJ_in_eV": 0}, "structure": {"cell": {"a": 9.85, "b": 5.648, "c": 5.041, "beta": 90.12}, "sites": [["Ca", "4a", 0, 0.1874, 0], ["Al", "4a", 0.1765, 0.3407, 0.4675], ["Si", "4a", 0.3278, 0.1569, 0.9725], ["N", "4a", -0.0051, 0.2535, 0.5072], ["N", "4a", 0.2164, 0.3604, 0.1046], ["N", "4a", 0.2921, 0.1157, 0.6307]], "relaxed_in": "r²SCAN", "starting_structure": "a guess, made by putting its elements into the structure of NaSi2N3 from the Materials Project"}, "notes_on_the_results": {"notes": ["Band gap in mBJ, by VASP, on the structure that r²SCAN gave: 4.56 eV, direct, at Γ.", "The potential's strength c, which follows from the cell's mean of |∇ρ|/ρ, is 1.32. Becke and Johnson's own potential has c = 1.", "Band gap in r²SCAN itself, by our DFT code in the ground state: 3.82 eV, indirect, from a point near k = (0, 0, 0.17) to Γ. Here k is in the reciprocal axes of the conventional cell."]}, "run_times": {"this_calculation": ["VASP, mBJ ground state and band-edge search (12 atoms, 72 k-points): 2.3 min on 16 vCPUs (AMD EPYC)."]}}